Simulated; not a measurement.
{"formula": "TbVB4", "space_group": "Pbam", "property": "surface energy and work function", "of": {"face": "(2 1 1)", "termination": "TbVB4, with TbVB4 at 0.79 Å beneath it as cut"}, "method": {"name": "r²SCAN on a slab", "program": "our DFT code", "known_error": "In our r²SCAN tests, work functions were 0.2 eV too low on average and up to 0.7 (37 faces of 16 crystals), and five elements' mean surface energies within 21% of measurement; compounds' are untested."}, "notes": ["The surface stress is rough: in our test on one face of a metal, it went from 0.8 to 1.9 N/m with the mesh and the thickness.", "The cut breaks 25.8 Tb–B (2.63 to 2.77 Å), 18.4 V–B (2.29 to 2.32 Å), 9.2 Tb–V (3.10 to 3.13 Å), 7.4 B–B (1.76 to 1.85 Å), 7.4 Tb–Tb (3.45 to 3.78 Å) and 0.9 V–V (2.45 Å) bonds per nm², for the two new faces together.", "The slab is bare and stoichiometric. A learned potential (PET-OMat) chose its cut and starting positions, from which r²SCAN relaxed it. A reconstruction may have been missed, and no other thickness was tried.", "The remaining notes are on the crystal's structure and ground state.", "Tb is calculated as trivalent, with its 4f electrons held in the core, so their moment and levels are left out. Its PAW file is pslibrary's, regenerated with an added f projector that was set by agreement with VASP."], "structure": {"cell": {"a": 6.011, "b": 11.636, "c": 3.45}, "sites": [["Tb", "4g", 0.1238, 0.1515, 0], ["V", "4g", 0.1264, 0.4175, 0], ["B", "4h", 0.0235, 0.6915, 0.5], ["B", "4h", 0.1143, 0.5471, 0.5], ["B", "4h", 0.1368, 0.9674, 0.5], ["B", "4h", 0.2153, 0.8148, 0.5]], "relaxed_in": "r²SCAN", "starting_structure": "a calculated one from the Materials Project", "slab": {"atoms": 120, "thickness_A": 11.1, "surface_cell": {"a": 9.15, "b": 12.14, "gamma": 77.6}}}, "values": {"surface_energy_J_per_m2": 2.47, "work_function_eV": 3.89, "tensile_surface_stress_averaged_over_directions_N_per_m": 1.9, "outer_atoms_move_out_from_slab_middle_A": {"Tb": 0.1, "B": {"least": -0.27, "greatest": -0.11}, "V": -0.1}}, "ground_state": {"method": "r²SCAN", "program": "our DFT code", "energy_above_hull_meV_per_atom": 0, "magnetic_order_without_4f_moments": "none"}, "run_times": {"this_property": ["The learned potential PET-OMat, first guess at the structure, which DFT may not use (24 atoms): 9 s on 4 vCPUs (AMD EPYC).", "The learned potential PET-OMat, screening and relaxations of candidate slabs, 4 runs: from 83 s (at most 112 atoms, 1 face) to 3.9 min (at most 112 atoms, 12 faces) on 16 vCPUs, summing to 8.8 min.", "Our DFT code, r²SCAN relaxation in a fixed cell, 3 runs (cell with vacuum, 6 steps): from 24 s (24 atoms, 66 k-points) to 81 s (120 atoms, 12 k-points) on 16 vCPUs (AMD EPYC), summing to 2.7 min.", "Our DFT code, r²SCAN single point, 6 runs: from 21 s (24 atoms, 880 k-points) to 2.1 min (120 atoms, 30 k-points, cell with vacuum) on 16 vCPUs (AMD EPYC), summing to 4.9 min.", "Together these used 4.4 vCPU-hours.", "These runs were for 3 cuts of its faces together."]}}